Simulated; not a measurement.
{"title": "PH₃(g) + CH₃* → PH₂* + CH₄(g), at a surface In atom at the trench's edge on InAs(001)-β2(2×4)", "sort": "exchange with a surface group", "process": "epitaxy on InAs from the vapour, or its doping, pretreatment or contamination", "equation": "PH₃(g) + CH₃* → PH₂* + CH₄(g)", "surface": "InAs(001)-β2(2×4): two As dimers on top and one in a trench. It is clean but for the reacting site. The site is a threefold atom at the trench's edge and the dimer atom that it bears (In and As), of which the first bears CH₃ and the second H. The step takes place at the first of those two atoms. In the equation, * marks a group on the surface.", "molecules": ["phosphine"], "series": [{"series": "exchange with a surface group, as the crystal changes (reaction: PH₃(g) + CH₃* → PH₂* + CH₄(g); face: (001)-β2(2×4); cover of the other sites: none; site: a threefold atom at the trench's edge and the dimer atom that it bears; other atom's group: H)", "what_changes": "the crystal", "here": "InAs, at a surface In atom at the trench's edge"}, {"series": "exchange with a surface group, as the reaction changes (crystal: InAs; face: (001)-β2(2×4); cover of the other sites: none; other atom's group: H; at a surface In atom at the trench's edge)", "what_changes": "the reaction", "here": "PH₃(g) + CH₃* → PH₂* + CH₄(g)"}], "method": {"slab": "The slab has 7 atomic layers, and was built at the bulk's r²SCAN+rVV10 lattice constants. Its lowest two layers are held, as is the underside's ending of H on three dangling bonds in four. The top's reconstruction and cover were chosen, and weren't tested against others. For this record DFT relaxed all but the 56 held atoms of the slab's 129 (In₄₄As₅₆CH₂₈), in a periodic cell of 17.20 by 17.20 Å at 90° (2.96 nm²) that is 25 Å high.", "dft": "Plane-wave PAW DFT in our DFT code, with a cutoff of 510 eV (around which the plane waves fade out), the single k-point (0.25, 0.25), Gaussian smearing of 0.02 eV and a dipole correction. Each gas is one molecule in a box, at the same cutoff. Structures were converged on r²SCAN+rVV10's own forces, to 0.03 eV/Å unless a doubt says otherwise, by our optimiser, in which a learned potential only chooses the next point. Each energy is then a single point with a search for lower electronic states, magnetic ones included. The values in HSE06-D3(BJ), rev-vdW-DF2 and RPBE are such single points on r²SCAN+rVV10's structures, and not those methods' own minima or saddles. RPBE has no dispersion term, so can put a state that dispersion binds, as it does a large adsorbed molecule, far too high.", "search": "Paths were searched with the potential PET-MAD (PET-MAD-S 1.6, learned from r²SCAN without spin), with D3(BJ) added. From 2 choices of reacting atoms it relaxed 112 poses with the bonds half made, tried to climb from 16 of them to saddles, and drove the bonds from 10 other starts, and found 26 paths, repeats included. A first search, which drew the gas to the group's own site, gave a higher path. This one drew it to the bare atoms beside that site. 2 of the lowest paths were then tried in DFT. The record gives one that runs downhill from the gas if there is one, and otherwise the lowest, preferring those without side reactions. Each saddle has a negative curvature in DFT, and was followed down on both sides. A lower path, or another reaction altogether, may exist. Any barrier between the gas and the path's start wasn't searched for in DFT.", "zero_point_terms": "They are harmonic, from the vibrations of 16 atoms at and around the reacting bonds, with all the others held. Each is for r²SCAN+rVV10's own states, and needn't suit a method whose value is between others.", "warnings": "The optimiser's points go through the program's interface for dynamics, which can warn of a trajectory's energy whenever the search jumps to an unrelated structure. A real change of electronic state at a given structure shows against its single point, and is then listed as a doubt."}, "known_errors": ["This sort of step hasn't been checked against measurements. Where 17 of our saddles' energies from the gas were set against experiments, mostly for small molecules on silicon and metals, r²SCAN+rVV10 was off by 0.38 eV on average (70% of their mean size), and too low in 16. On the same structures the error was 0.30 eV (55%) in rev-vdW-DF2, 0.28 eV (51%) in RPBE.", "In 94 random steps of this kind, a second search with two to four times the tries found a path more than 0.1 eV lower, or one with no barrier, in 6, where barriers averaged 1.0 eV. Six slower ones hadn't ended, and neither search can find a mechanism that wasn't among its routes.", "On our structures, mostly of non-metals, VASP's single points repeated 133 of r²SCAN+rVV10's barriers to 0.008 eV on average (1% of their mean size), and 159 reaction energies to 0.012 eV (1%). A finer k-mesh moved such values by under 0.01 eV on average (under 1%), and by 0.17 eV at most.", "Energies are electronic ones, extrapolated to no smearing, with no zero-point, thermal or entropy terms and no spin–orbit coupling. They hold for this slab and coverage, and the slab's size wasn't varied for this case."], "reacting_bonds": {"site_and_mechanism": "the molecule's H atom bonds to the surface group's C atom, and the rest of the molecule stays on the surface", "bonds_to_form": ["H131–C126"], "bonds_to_break": ["P130–H131", "In14–C126"], "pairs_that_the_search_drew_together": ["P130–In17"]}, "outcome": "One saddle was found on the path.", "values": [{"quantity": "barrier", "definition": "The energy of the saddle less that of the path's start.", "eV": {"r²SCAN+rVV10": 1.16, "HSE06-D3(BJ)": 1.23, "rev-vdW-DF2": 1.12, "RPBE": 1.21}, "agreement": "The slab's 3 methods with dispersion span 0.11 eV, or 9% of r²SCAN+rVV10's value.", "zero_point_term_to_add_eV": {"r²SCAN+rVV10": -0.09}}, {"quantity": "saddle's energy from the gas", "definition": "The energy of the saddle less that of the reactants apart. It's negative where the saddle lies below the gas's level.", "eV": {"r²SCAN+rVV10": 0.44, "HSE06-D3(BJ)": 0.37, "rev-vdW-DF2": 0.57, "RPBE": 1.13}, "agreement": "The slab's 3 methods with dispersion agree on the sign, and span 0.20 eV, or 45% of r²SCAN+rVV10's value. RPBE, without dispersion, has the same sign as r²SCAN+rVV10.", "zero_point_term_to_add_eV": {"r²SCAN+rVV10": -0.02}}, {"quantity": "reverse barrier", "definition": "The energy of the saddle less that of the path's end.", "eV": {"r²SCAN+rVV10": 1.21, "HSE06-D3(BJ)": 1.25, "rev-vdW-DF2": 1.28, "RPBE": 1.41}, "agreement": "The slab's 3 methods with dispersion span 0.07 eV, or 6% of r²SCAN+rVV10's value.", "zero_point_term_to_add_eV": {"r²SCAN+rVV10": -0.11}}, {"quantity": "adsorption energy", "definition": "The energy of the path's start less that of the reactants apart. It's negative where the gas binds, before it reacts. Only places near the reacting sites were searched.", "eV": {"r²SCAN+rVV10": -0.72, "HSE06-D3(BJ)": -0.85, "rev-vdW-DF2": -0.55, "RPBE": -0.08}, "agreement": "The slab's 3 methods with dispersion agree on the sign, and span 0.30 eV, or 42% of r²SCAN+rVV10's value. RPBE, without dispersion, has the same sign as r²SCAN+rVV10.", "zero_point_term_to_add_eV": {"r²SCAN+rVV10": 0.07}}, {"quantity": "reaction energy", "definition": "The energy of the products apart less that of the reactants apart. It's negative where the step releases energy. The surface after was relaxed from this path's end, and may not be in its lowest form.", "eV": {"r²SCAN+rVV10": -0.51, "HSE06-D3(BJ)": -0.57, "rev-vdW-DF2": -0.52, "RPBE": -0.41}, "agreement": "The slab's 3 methods with dispersion agree on the sign, and span 0.06 eV, or 12% of r²SCAN+rVV10's value. RPBE, without dispersion, has the same sign as r²SCAN+rVV10.", "zero_point_term_to_add_eV": {"r²SCAN+rVV10": 0.07}}, {"quantity": "reaction energy to the lowest product found", "definition": "The same equation's energy, to the lowest product of a separate search over sites and conformers, which a learned potential proposed and DFT relaxed. This case's series take this value. In it In11 is bonded to As2, As23 and As27; In14 is bonded to P130, As31, As27 and As4; P130 is bonded to H133, H132 and In14.", "eV": {"r²SCAN+rVV10": -0.93, "HSE06-D3(BJ)": -1.0, "rev-vdW-DF2": -0.9, "RPBE": -0.82}, "agreement": "The slab's 3 methods with dispersion agree on the sign, and span 0.10 eV, or 11% of r²SCAN+rVV10's value. RPBE, without dispersion, has the same sign as r²SCAN+rVV10."}, {"quantity": "reaction energy before anything leaves", "definition": "The energy of the path's end less that of the reactants apart.", "eV": {"r²SCAN+rVV10": -0.77, "HSE06-D3(BJ)": -0.87, "rev-vdW-DF2": -0.71, "RPBE": -0.28}, "agreement": "The slab's 3 methods with dispersion agree on the sign, and span 0.16 eV, or 21% of r²SCAN+rVV10's value. RPBE, without dispersion, has the same sign as r²SCAN+rVV10.", "zero_point_term_to_add_eV": {"r²SCAN+rVV10": 0.09}}, {"quantity": "desorption energy of what leaves", "definition": "The energy of the products apart less that of the path's end. It includes the surface's relaxation afterwards, and no barrier to it was searched for.", "eV": {"r²SCAN+rVV10": 0.26, "HSE06-D3(BJ)": 0.31, "rev-vdW-DF2": 0.2, "RPBE": -0.13}, "agreement": "The slab's 3 methods with dispersion agree on the sign, and span 0.11 eV, or 42% of r²SCAN+rVV10's value. RPBE, without dispersion, has the opposite sign to r²SCAN+rVV10.", "zero_point_term_to_add_eV": {"r²SCAN+rVV10": -0.03}}], "rate_constants": {"about": "log₁₀ of rates in s⁻¹ over one saddle at one site, by harmonic transition-state theory. Each takes its method's energies, and r²SCAN+rVV10's quantum vibrations of the atoms that the zero-point terms cover, with those under 50 cm⁻¹ raised to that. The spread is that of the methods with dispersion. It isn't the whole error, since tunnelling, other paths, anharmonic motion and the other atoms' entropy are left out. None is given where a barrier is too low for the theory, or from a molecule that the method binds by under 3kT. They haven't been checked against measurements, and aren't rates of growth or etching.", "tables": [{"of": "From the gas over the saddle. It's for a free site and an ideal gas at 1 Torr, and holds while adsorbed molecules mostly desorb again. None is given where they would mostly fill the site.", "rates": [{"celsius": 400, "log10_per_second": {"r²SCAN+rVV10": -1.6, "HSE06-D3(BJ)": -1.1, "rev-vdW-DF2": -2.6, "RPBE": -6.8}, "spread_in_decades": 1.5}, {"celsius": 550, "log10_per_second": {"r²SCAN+rVV10": -0.9, "HSE06-D3(BJ)": -0.5, "rev-vdW-DF2": -1.7, "RPBE": -5.1}, "spread_in_decades": 1.2}, {"celsius": 700, "log10_per_second": {"r²SCAN+rVV10": -0.4, "HSE06-D3(BJ)": -0.1, "rev-vdW-DF2": -1.1, "RPBE": -4.0}, "spread_in_decades": 1.0}]}, {"of": "From the path's start over the saddle. The molecule can desorb instead, so this doesn't rank gases by how readily they react.", "rates": [{"celsius": 400, "log10_per_second": {"r²SCAN+rVV10": 4.1, "HSE06-D3(BJ)": 3.5, "rev-vdW-DF2": 4.3, "RPBE": null}, "spread_in_decades": 0.8}, {"celsius": 550, "log10_per_second": {"r²SCAN+rVV10": 5.5, "HSE06-D3(BJ)": 5.1, "rev-vdW-DF2": 5.8, "RPBE": null}, "spread_in_decades": 0.7}, {"celsius": 700, "log10_per_second": {"r²SCAN+rVV10": 6.6, "HSE06-D3(BJ)": 6.2, "rev-vdW-DF2": 6.7, "RPBE": null}, "spread_in_decades": 0.5}]}, {"of": "Backwards from the path's end over the saddle. The molecule can desorb instead, so this doesn't rank gases by how readily they react.", "rates": [{"celsius": 400, "log10_per_second": {"r²SCAN+rVV10": 2.2, "HSE06-D3(BJ)": 2.0, "rev-vdW-DF2": null, "RPBE": null}}, {"celsius": 550, "log10_per_second": {"r²SCAN+rVV10": 3.7, "HSE06-D3(BJ)": 3.5, "rev-vdW-DF2": null, "RPBE": null}}, {"celsius": 700, "log10_per_second": {"r²SCAN+rVV10": null, "HSE06-D3(BJ)": 4.5, "rev-vdW-DF2": null, "RPBE": null}}]}]}, "states": {"about": "All of these are r²SCAN+rVV10's, unless a key names another method. An atom's number is its place in the cell, and a bonded neighbour is any atom within about 1.3 times the sum of the covalent radii, which at a saddle can be a mere contact. Energies count from the surface before the step, with any arriving gas far away. An imaginary wavenumber is from DFT's curvature along a direction that the optimiser's model gave, so its size is a lower limit. Stiff vibrations are the harmonic ones above 1300 cm⁻¹, of the atoms around the reacting bonds alone. Bader's charges are left out where their basins were doubtful, and on a slab with covalent bonds between like atoms, where their signs can mislead. Löwdin's are on another scale, and are too positive by the electrons that their orbitals miss, as their mean shows. A slab's gap and edges are those of the whole thin slab at its k-points, surface states and underside included, so they aren't the material's own. Those points omit Γ, so they can overstate even the slab's gap, and serve only to compare states. Where a molecule has no bound empty level, its LUMO is a state of its box. The dipole is the whole cell's, and is positive where its positive end is on top.", "in_order": [{"state": "the surface before the step", "is": "a minimum", "lengths_Å": {"In14–C126": 2.17}, "stiff_vibrations_per_cm": [1442, 1443, 2183, 3039, 3128, 3138], "bonded_neighbours_Å": {"In14": "C126 2.17, As31 2.65, As27 2.70, As4 2.72", "In17": "As31 2.60, As6 2.60, As35 2.63", "C126": "H129 1.09, H128 1.09, H127 1.09, In14 2.17"}, "loewdin_charges_e": {"In14": 0.48, "In17": 0.38, "C126": -0.75, "mean of all atoms": 0.03}, "gap_eV": {"r²SCAN+rVV10": 1.13, "HSE06-D3(BJ)": 1.5}, "band_edges_from_the_vacuum_eV": {"r²SCAN+rVV10": {"highest_filled": -5.13, "lowest_empty": -4.0}, "HSE06-D3(BJ)": {"highest_filled": -5.33, "lowest_empty": -3.83}}, "dipole_e_Å": -0.42}, {"state": "the arriving gas", "is": "a molecule of PH₃", "lengths_Å": {"P130–H131": 1.42}, "stiff_vibrations_per_cm": [2395, 2403, 2405], "bonded_neighbours_Å": {"P130": "H131 1.42, H132 1.42, H133 1.42", "H131": "P130 1.42"}, "loewdin_charges_e": {"P130": 0.06, "H131": 0.04, "mean of all atoms": 0.05}, "homo_lumo_gap_eV": {"r²SCAN+rVV10": 6.77, "HSE06-D3(BJ)": 6.92}}, {"state": "the path's start", "is": "a minimum", "energy_eV": -0.72, "lengths_Å": {"H131–C126": 2.97, "P130–H131": 1.41, "In14–C126": 2.18, "P130–In17": 2.76}, "bonded_neighbours_Å": {"In14": "C126 2.18, As31 2.64, As27 2.69, As4 2.72", "In17": "As31 2.61, As6 2.63, As35 2.66, P130 2.76", "C126": "H129 1.09, H128 1.09, H127 1.09, In14 2.18", "P130": "H131 1.41, H132 1.41, H133 1.41, In17 2.76", "H131": "P130 1.41"}, "loewdin_charges_e": {"In14": 0.46, "In17": 0.26, "C126": -0.76, "P130": 0.28, "H131": 0.07, "mean of all atoms": 0.03}, "gap_eV": {"r²SCAN+rVV10": 1.14, "HSE06-D3(BJ)": 1.51}, "dipole_e_Å": -0.16}, {"state": "the saddle", "is": "a saddle", "energy_eV": 0.44, "lengths_Å": {"H131–C126": 1.42, "P130–H131": 1.77, "In14–C126": 2.4, "P130–In17": 2.59}, "angles_deg": {"P130–H131–C126": 162, "In14–C126–H131": 73}, "imaginary_wavenumber_per_cm": 1232, "bonded_neighbours_Å": {"In14": "C126 2.40, As31 2.61, As27 2.68, As4 2.69", "In17": "P130 2.59, As6 2.65, As31 2.65, As35 2.67", "C126": "H128 1.09, H127 1.09, H129 1.10, In14 2.40", "P130": "H133 1.41, H132 1.41, H131 1.77, In17 2.59", "H131": "P130 1.77"}, "loewdin_charges_e": {"In14": 0.45, "In17": 0.27, "C126": -0.75, "P130": 0.03, "H131": 0.16, "mean of all atoms": 0.03}, "gap_eV": {"r²SCAN+rVV10": 1.13, "HSE06-D3(BJ)": 1.5}, "dipole_e_Å": -0.27}, {"state": "the path's end", "is": "a minimum", "energy_eV": -0.77, "lengths_Å": {"H131–C126": 1.09, "P130–H131": 3.82, "In14–C126": 3.18, "P130–In17": 2.54}, "bonded_neighbours_Å": {"In14": "As31 2.57, As27 2.61, As4 2.66", "In17": "P130 2.54, As6 2.68, As31 2.68, As35 2.73", "C126": "H128 1.09, H129 1.09, H127 1.09, H131 1.09", "P130": "H133 1.42, H132 1.42, In17 2.54", "H131": "C126 1.09"}, "loewdin_charges_e": {"In14": 0.41, "In17": 0.29, "C126": -0.64, "P130": -0.13, "H131": 0.19, "mean of all atoms": 0.03}, "gap_eV": {"r²SCAN+rVV10": 1.11, "HSE06-D3(BJ)": 1.48}, "dipole_e_Å": -0.52}, {"state": "the surface after the step", "is": "a minimum", "lengths_Å": {"P130–In17": 2.54}, "stiff_vibrations_per_cm": [2192, 2358, 2367], "bonded_neighbours_Å": {"In14": "As31 2.57, As27 2.61, As4 2.66", "In17": "P130 2.54, As6 2.68, As31 2.68, As35 2.73", "P130": "H133 1.42, H132 1.42, In17 2.54"}, "loewdin_charges_e": {"In14": 0.4, "In17": 0.29, "P130": -0.12, "mean of all atoms": 0.03}, "gap_eV": {"r²SCAN+rVV10": 1.1, "HSE06-D3(BJ)": 1.47}, "band_edges_from_the_vacuum_eV": {"r²SCAN+rVV10": {"highest_filled": -5.22, "lowest_empty": -4.12}, "HSE06-D3(BJ)": {"highest_filled": -5.42, "lowest_empty": -3.95}}, "dipole_e_Å": -0.58}, {"state": "the leaving gas", "is": "a molecule of CH₄", "lengths_Å": {"H131–C126": 1.09}, "bonded_neighbours_Å": {"C126": "H128 1.09, H131 1.09, H129 1.09, H127 1.09", "H131": "C126 1.09"}, "loewdin_charges_e": {"C126": -0.65, "H131": 0.21, "mean of all atoms": 0.04}, "homo_lumo_gap_eV": {"r²SCAN+rVV10": 9.73, "HSE06-D3(BJ)": 10.18}}]}, "structures": {"about": "Positions in Å of the reacting groups and the atoms that hold them, with the vacuum along +z. The slab is periodic in its plane, so two bonded atoms may be printed a cell apart. The minima and saddles are r²SCAN+rVV10's.", "the path's start": "As4 8.68 7.45 15.77; As6 8.65 9.89 16.22; In14 10.99 6.60 14.62; In17 10.45 10.56 14.42; As27 10.87 4.30 13.22; As31 10.94 8.55 12.83; As35 10.88 12.89 13.21; C126 12.73 6.56 15.92; H127 13.55 7.09 15.44; H128 12.51 7.02 16.88; H129 13.03 5.52 16.08; P130 12.69 10.61 16.03; H131 13.29 9.42 16.47; H132 12.43 11.20 17.28; H133 13.84 11.34 15.65", "the saddle": "As4 8.67 7.51 15.80; As6 8.61 9.93 16.23; In14 10.84 6.68 14.43; In17 10.55 10.62 14.57; As27 10.89 4.30 13.21; As31 10.91 8.69 12.78; As35 10.89 12.90 13.24; C126 12.83 6.51 15.77; H127 13.81 6.77 15.36; H128 12.87 6.50 16.86; H129 12.68 5.46 15.47; P130 12.44 9.62 16.04; H131 12.45 7.87 15.77; H132 12.18 9.90 17.40; H133 13.74 10.17 15.93", "the path's end": "As4 8.59 7.48 15.80; As6 8.62 9.89 16.26; In14 10.50 6.60 14.16; In17 10.74 10.58 14.79; As27 10.90 4.22 13.18; As31 10.94 8.76 12.83; As35 10.86 12.84 13.26; C126 13.32 6.54 15.63; H127 13.38 7.39 14.95; H128 14.16 6.59 16.32; H129 13.35 5.60 15.09; P130 12.75 10.42 16.33; H131 12.40 6.61 16.23; H132 12.19 11.38 17.21; H133 13.52 11.39 15.62"}, "run_times": ["relaxations with the learned potential PET-MAD and D3(BJ) (129 atoms): 36 s on 8 vCPUs (AMD EPYC).", "search for the step's paths with the learned potential PET-MAD and D3(BJ), 2 runs (133 atoms): 1,210 to 1,429 s each on 16 vCPUs (AMD EPYC, Intel Xeon).", "r²SCAN+rVV10 relaxation in our DFT code, with the learned potential PET-MAD choosing the steps, 11 runs (128 to 133 atoms): 138 to 580 s each on 16 vCPUs (AMD EPYC, Intel Xeon).", "r²SCAN+rVV10 single point in our DFT code, with a search for lower electronic states, 14 runs (128 to 133 atoms): 211 to 1,760 s each on 16 vCPUs (AMD EPYC, Intel Xeon, Intel Xeon 6975P-C, Intel Xeon Platinum 8488C).", "r²SCAN+rVV10 relaxation of a molecule in our DFT code, with the learned potential PET-MAD choosing the steps, 4 runs (4 to 5 atoms): 12 to 22 s each on 8 vCPUs (AMD EPYC).", "r²SCAN+rVV10 single point of a molecule in our DFT code, with a search for lower electronic states, 3 runs (4 to 5 atoms): 16 to 56 s each on 8 vCPUs (AMD EPYC, Intel Xeon).", "r²SCAN+rVV10 search for saddles and their ends in our DFT code, with the learned potential PET-MAD choosing the steps, 2 runs (133 atoms): 1,333 to 1,511 s each on 16 vCPUs (AMD EPYC).", "a run of our DFT code that needed more memory, 3 runs (133 atoms): 209 to 733 s each on 16 vCPUs (AMD EPYC, Intel Xeon).", "r²SCAN+rVV10 single point in our DFT code, with a search for lower electronic states, 3 runs (133 atoms): 172 to 254 s each on 32 vCPUs (AMD EPYC).", "rev-vdW-DF2 single point of a molecule in our DFT code, with a search for lower electronic states, 3 runs (4 to 5 atoms): 9 to 144 s each on 8 vCPUs (AMD EPYC, AMD EPYC 9755, Intel Xeon).", "RPBE single point of a molecule in our DFT code, with a search for lower electronic states, 3 runs (4 to 5 atoms): 6 to 17 s each on 8 vCPUs (AMD EPYC, AMD EPYC 9755, Intel Xeon).", "HSE06-D3(BJ) single point of a molecule in our DFT code, with a search for lower electronic states, 3 runs (4 to 5 atoms): 10 to 131 s each on 8 vCPUs (AMD EPYC, Intel Xeon).", "rev-vdW-DF2 single point in our DFT code, with a search for lower electronic states, 2 runs (128 to 129 atoms): 543 to 750 s each on 16 vCPUs (Intel Xeon).", "RPBE single point in our DFT code, with a search for lower electronic states, 2 runs (128 to 129 atoms): 352 to 386 s each on 16 vCPUs (Intel Xeon).", "HSE06-D3(BJ) single point in our DFT code, with a search for lower electronic states, 2 runs (128 to 129 atoms): 45 s each on one H100.", "rev-vdW-DF2 single points on 4 structures in our DFT code, with a search for lower electronic states, 2 runs (133 atoms): 738 to 1,176 s each on 16 vCPUs (AMD EPYC).", "RPBE single points on 4 structures in our DFT code, with a search for lower electronic states, 2 runs (133 atoms): 617 to 2,116 s each on 16 vCPUs (AMD EPYC, Intel Xeon).", "HSE06-D3(BJ) single points on 4 structures in our DFT code, with a search for lower electronic states, 2 runs (133 atoms): 173 to 181 s each on one H100.", "r²SCAN+rVV10 force constants by finite differences in our DFT code, 10 runs (128 to 133 atoms): 1,695 to 5,316 s each on 16 vCPUs (AMD EPYC, Intel Xeon, Intel Xeon 6975P-C).", "r²SCAN+rVV10 force constants by finite differences in our DFT code, 3 runs (4 to 5 atoms): 36 to 229 s each on 8 vCPUs (AMD EPYC, AMD EPYC 9755, Intel Xeon).", "search for the lowest product with the learned potential PET-MAD and D3(BJ) (133 atoms): 258 s on 16 vCPUs (AMD EPYC)."]}